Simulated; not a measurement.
{"formula": "AgCl", "space_group": "Fm-3m", "property": "relaxed structure and ground state", "method": {"name": "r²SCAN", "program": "dft", "in_general": "The crystal is relaxed with density functional theory in a plane-wave PAW code, using r²SCAN, a meta-GGA functional, with spin. DFT starts from a learned potential's guess (PET-MAD or PET-OMat) where that lies near the starting structure, and from the starting structure too where the guess goes far. A few collinear magnetic orders are tried wherever a moment survives, and the relaxation keeps the starting symmetry unless such an order lowers it. All this is at 0 K, for perfectly ordered crystals, without zero-point energy, spin–orbit coupling, a Hubbard U or long-range dispersion forces."}, "structure": {"cell": {"a": 5.545}, "sites": [["Ag", "4a", 0, 0, 0], ["Cl", "4b", 0.5, 0.5, 0.5]], "relaxed_in": "r²SCAN", "starting_structure": "a measured one from the Crystallography Open Database", "before_relaxation": {"space_group": "Fm-3m", "cell": {"a": 5.546}, "sites": [["Ag", "4a", 0, 0, 0], ["Cl", "4b", 0.5, 0.5, 0.5]]}}, "values": {"volume_Å3_per_atom": 21.32, "density_g_per_cm3": 5.58, "formation_energy_eV_per_atom": -0.642, "cohesive_energy_eV_per_atom": 2.73, "band_gap_eV": 1.48, "least_direct_gap_eV": 3.56, "magnetic_order": "none"}, "measured": ["Measured at an unlisted temperature: a = 5.546 Å (Hull and Keen, Physical Review B, 1999; COD 9011666). The relaxed volume is 0.1% smaller."], "notes_on_the_results": {"notes": ["Relaxed AgCl: space group Fm-3m, 2 atoms in the primitive cell, 21.32 Å³ per atom, 5.58 g/cm³", "Neighbours: Ag has 6 Cl at 2.77 Å [AgCl₆ octahedron]. Cl has 6 Ag at 2.77 Å. The shortest Ag–Ag distance is 3.92 Å.", "Formation energy: −0.642 eV per atom, from fcc Ag (space group Fm-3m) and Cl₂ molecules.", "Magnetism: no moments survive from a start with parallel spins.", "Band gap (r²SCAN): 1.48 eV, indirect, from L to Γ. The least direct gap is 3.56 eV, at a point near k = (0.11, 0.11, 0). Here k is in the reciprocal axes of the conventional cell."]}, "run_times": {"this_calculation": ["r²SCAN single point, 2 runs (2 atoms): 2 s (6×6×6 k-mesh, spin-polarised) and 2 s (1,024 k-points) on 4 vCPUs (Intel Xeon).", "r²SCAN relaxation (2 atoms, 6×6×6 k-mesh, 4 steps): 1 s on 4 vCPUs (AMD EPYC 9R45).", "r²SCAN single point with band energies, 6 runs (2 atoms, 6×6×6 k-mesh): from 1 s to 4 s (both of those: bands at 15 k-points) on 4 vCPUs (Intel Xeon), summing to 21 s.", "Together these used 1.7 vCPU-minutes."]}}